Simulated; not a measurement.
{"material": "amorphous Zr₀.₇Mg₀.₃O₁.₇ on InGaAs₂", "family": "amorphous insulators on silicon, germanium and other cubic channels", "design": {"channel": "InGaAs2", "host": "Zr", "guest": "Mg", "share": 0.3, "nitrogen": 0}, "what": "one cell of amorphous Zr₀.₇Mg₀.₃O₁.₇", "formula": "Mg12Zr28O68", "method": "Quenched from the melt with the learned potential PET-MAD, which also gave the vibrations, and relaxed with its cell in r²SCAN (our DFT code). The gap with vibrations is from one snapshot, so its difference from the gap at rest is noisy. A gap is at Γ. It passes over one filled level for every 20 anions, and up to as many empty ones that are spread over fewer than ten atoms. The optical permittivity is from r²SCAN in VASP.", "check_against_measurements": {"summary": "This method failed its check, against internal photoemission from one group on 12 channels and photoemission from seven groups on silicon. Between channels, a change in the insulator's conduction edge over the channel's valence edge was 0.68 eV off (root mean square), where 0.5 was allowed and predicting no change gives 0.70. A change of insulator was 0.69 eV off for electrons, against 0.64, and 0.87 for holes, against 0.92. Without silica, both were about twice as far off as predicting no change. Against internal photoemission, the conduction edges of insulators other than silica lay 0.5 eV too low on silicon, on average, and 0.5 eV too high on germanium. Barriers for holes were 0.7 eV too high on average, and Al₂O₃'s and HfO₂'s on silicon 0.9 to 2.3 eV too high. Nine of the alloy channels weren't compared, SiGe among them. The channel's gap, which the barrier for electrons subtracts, is unchecked, as are the density, the permittivity and the bonds.", "properties": {}}, "caveats": ["By our own rule, a cell is partly crystallised if its cations' strongest Bragg peak is over half a perfect crystal's. Glassy ones have 0.15 to 0.4 of it, and some lie between.", "The hybrid's gaps of these glasses can miss those of real films by about 2 eV either way. Silica's is 9.9 eV against a measured 8.9 (Afanas'ev and Stesmans, 2000)."], "quench_ps": 13.8, "partly_crystallised": false, "density_g_cm3": 4.923, "optical_permittivity_zz": 4.231, "gap_ev": {"r2scan": 4.175, "hse06": 5.254, "dielectric_dependent_pbe0": 5.891, "dielectric_dependent_pbe0_with_vibrations": 5.817}, "cations": {"Mg": {"anions_around": 5.25, "median_bond_angstrom": 2.046}, "Zr": {"anions_around": 6.607, "median_bond_angstrom": 2.131}}, "largest_force_left_ev_angstrom": 0.049, "structure_from_learned_potential": {"lattice_angstrom": [[10.998, 0.0, 0.0], [0.0, 10.998, 0.0], [0.0, 0.0, 10.998]], "sites_fractional": [["Zr", 0.0201, 0.6797, 0.212], ["O", 0.1583, 0.5688, 0.2623], ["O", 0.1707, 0.76, 0.5285], ["Zr", 0.1433, 0.9399, 0.1945], ["Mg", 0.8876, 0.3274, 0.582], ["Zr", 0.8577, 0.749, 0.9861], ["O", 0.8868, 0.5852, 0.8342], ["Zr", 0.9904, 0.8104, 0.4914], ["Zr", 0.2291, 0.3323, 0.5144], ["O", 0.6464, 0.6865, 0.3544], ["Mg", 0.5662, 0.3619, 0.5763], ["O", 0.9902, 0.7531, 0.6727], ["O", 0.3424, 0.9349, 0.5802], ["Mg", 0.3206, 0.6468, 0.1887], ["Zr", 0.7014, 0.7154, 0.6989], ["Mg", 0.3864, 0.131, 0.0757], ["Zr", 0.6234, 0.9357, 0.9051], ["O", 0.4481, 0.1229, 0.2687], ["Zr", 0.3111, 0.5112, 0.7218], ["O", 0.1412, 0.5427, 0.8187], ["O", 0.9691, 0.8619, 0.1352], ["O", 0.871, 0.9288, 0.3976], ["O", 0.439, 0.4468, 0.8302], ["Zr", 0.8395, 0.9935, 0.1902], ["O", 0.47, 0.9891, 0.7889], ["O", 0.6634, 0.2711, 0.1487], ["Mg", 0.1764, 0.6091, 0.4324], ["O", 0.6773, 0.9191, 0.2584], ["O", 0.379, 0.6583, 0.6246], ["O", 0.2117, 0.0754, 0.7396], ["O", 0.2279, 0.8393, 0.8135], ["O", 0.3224, 0.8867, 0.2296], ["O", 0.9181, 0.303, 0.4034], ["O", 0.8147, 0.3721, 0.9481], ["Zr", 0.8393, 0.2965, 0.235], ["O", 0.8707, 0.5074, 0.5828], ["O", 0.4897, 0.9118, 0.3926], ["O", 0.0006, 0.3576, 0.1395], ["O", 0.0981, 0.2854, 0.9379], ["Zr", 0.5206, 0.328, 0.2443], ["O", 0.5212, 0.1951, 0.6442], ["O", 0.6409, 0.5182, 0.5251], ["O", 0.8659, 0.1498, 0.0877], ["Zr", 0.1815, 0.6854, 0.9441], ["Zr", 0.9488, 0.1125, 0.4356], ["O", 0.691, 0.1032, 0.8579], ["O", 0.7531, 0.4642, 0.2764], ["Zr", 0.4884, 0.6055, 0.4703], ["O", 0.965, 0.6391, 0.3943], ["Mg", 0.2015, 0.0592, 0.5566], ["O", 0.1007, 0.8141, 0.3275], ["O", 0.3451, 0.6785, 0.3717], ["Mg", 0.7756, 0.4422, 0.7863], ["O", 0.3542, 0.6615, 0.8561], ["O", 0.0877, 0.2156, 0.5611], ["Zr", 0.6807, 0.8655, 0.437], ["O", 0.2026, 0.3216, 0.3399], ["O", 0.3593, 0.3065, 0.1527], ["O", 0.6469, 0.0205, 0.5386], ["O", 0.2557, 0.3134, 0.7176], ["O", 0.0206, 0.8013, 0.9043], ["O", 0.014, 0.6042, 0.0344], ["Zr", 0.5006, 0.8968, 0.1993], ["O", 0.4957, 0.7216, 0.1411], ["O", 0.2679, 0.5301, 0.0471], ["O", 0.0133, 0.0722, 0.2499], ["O", 0.5679, 0.269, 0.4162], ["O", 0.7994, 0.7466, 0.5332], ["Zr", 0.3804, 0.1558, 0.7615], ["Zr", 0.5276, 0.5967, 0.9101], ["Zr", 0.0825, 0.2177, 0.7678], ["Zr", 0.4934, 0.1041, 0.4538], ["O", 0.5406, 0.4827, 0.0596], ["O", 0.7991, 0.1328, 0.3181], ["Mg", 0.2685, 0.1661, 0.2861], ["Zr", 0.2923, 0.8533, 0.4208], ["O", 0.6432, 0.5599, 0.7712], ["Mg", 0.0484, 0.1829, 0.0818], ["O", 0.3327, 0.1759, 0.5083], ["Mg", 0.7353, 0.2198, 0.9904], ["O", 0.508, 0.992, 0.0437], ["O", 0.551, 0.7762, 0.822], ["O", 0.8297, 0.6725, 0.1711], ["Mg", 0.1873, 0.414, 0.1842], ["Zr", 0.6998, 0.1393, 0.6775], ["O", 0.2054, 0.019, 0.3765], ["Zr", 0.39, 0.822, 0.7245], ["O", 0.2113, 0.0975, 0.1181], ["O", 0.9927, 0.0686, 0.8266], ["O", 0.1535, 0.4994, 0.5744], ["O", 0.3975, 0.4413, 0.5506], ["O", 0.72, 0.3191, 0.6704], ["O", 0.6863, 0.6615, 0.9949], ["O", 0.7576, 0.908, 0.0341], ["Zr", 0.6445, 0.6018, 0.1723], ["O", 0.0409, 0.9722, 0.5738], ["O", 0.8595, 0.1444, 0.5935], ["O", 0.4013, 0.2162, 0.9233], ["Zr", 0.9822, 0.4337, 0.9537], ["Zr", 0.006, 0.5716, 0.6896], ["Mg", 0.3805, 0.3888, 0.9938], ["O", 0.502, 0.5034, 0.2995], ["O", 0.9693, 0.3703, 0.7489], ["O", 0.7728, 0.8375, 0.8122], ["Zr", 0.7898, 0.571, 0.4261], ["O", 0.5731, 0.7693, 0.5768], ["O", 0.1834, 0.7627, 0.1072], ["Zr", 0.0654, 0.9154, 0.7641]]}, "structure_after_r2scan": {"lattice_angstrom": [[10.974, -0.06, 0.116], [-0.06, 10.928, -0.132], [0.116, -0.132, 11.067]], "sites_fractional": [["Zr", 0.017, 0.6812, 0.2108], ["O", 0.1562, 0.5746, 0.2592], ["O", 0.1658, 0.7585, 0.5241], ["Zr", 0.1449, 0.9403, 0.1975], ["Mg", 0.8854, 0.3303, 0.584], ["Zr", 0.8573, 0.7452, 0.985], ["O", 0.8888, 0.5832, 0.842], ["Zr", 0.9849, 0.8103, 0.4915], ["Zr", 0.2303, 0.3338, 0.5151], ["O", 0.6463, 0.6838, 0.3558], ["Mg", 0.5668, 0.3652, 0.5793], ["O", 0.9861, 0.7519, 0.6709], ["O", 0.3401, 0.936, 0.5793], ["Mg", 0.317, 0.6566, 0.1858], ["Zr", 0.6925, 0.7111, 0.6955], ["Mg", 0.3886, 0.1283, 0.0704], ["Zr", 0.6287, 0.9347, 0.9028], ["O", 0.4524, 0.1189, 0.2678], ["Zr", 0.3118, 0.5097, 0.7256], ["O", 0.1407, 0.5425, 0.8197], ["O", 0.9691, 0.8608, 0.136], ["O", 0.8676, 0.9291, 0.3991], ["O", 0.4378, 0.448, 0.8324], ["Zr", 0.8404, 0.9922, 0.1903], ["O", 0.4744, 0.9916, 0.7847], ["O", 0.6685, 0.2666, 0.1499], ["Mg", 0.172, 0.6046, 0.4307], ["O", 0.6786, 0.9139, 0.2571], ["O", 0.3736, 0.6568, 0.6244], ["O", 0.2083, 0.0746, 0.7372], ["O", 0.2274, 0.8402, 0.8097], ["O", 0.323, 0.879, 0.2304], ["O", 0.9185, 0.3049, 0.4054], ["O", 0.8193, 0.3699, 0.9526], ["Zr", 0.8445, 0.2959, 0.2371], ["O", 0.8709, 0.5114, 0.5842], ["O", 0.4893, 0.9117, 0.3913], ["O", 0.007, 0.3577, 0.1399], ["O", 0.0988, 0.283, 0.9329], ["Zr", 0.5252, 0.3226, 0.2457], ["O", 0.5182, 0.1979, 0.643], ["O", 0.6379, 0.5278, 0.536], ["O", 0.8724, 0.1477, 0.0896], ["Zr", 0.1804, 0.6911, 0.9407], ["Zr", 0.9471, 0.1123, 0.4356], ["O", 0.6944, 0.1038, 0.8568], ["O", 0.7558, 0.4627, 0.2777], ["Zr", 0.4842, 0.6037, 0.4686], ["O", 0.9596, 0.6384, 0.3901], ["Mg", 0.2001, 0.0607, 0.554], ["O", 0.0954, 0.8171, 0.3278], ["O", 0.3447, 0.6762, 0.3715], ["Mg", 0.7722, 0.4422, 0.798], ["O", 0.3527, 0.6646, 0.8562], ["O", 0.0877, 0.2145, 0.5586], ["Zr", 0.6781, 0.8651, 0.4368], ["O", 0.2096, 0.3293, 0.3409], ["O", 0.3656, 0.3017, 0.1531], ["O", 0.6456, 0.0234, 0.5368], ["O", 0.2548, 0.3132, 0.716], ["O", 0.021, 0.8014, 0.9019], ["O", 0.0179, 0.6049, 0.0341], ["Zr", 0.5017, 0.8999, 0.199], ["O", 0.4966, 0.7204, 0.1402], ["O", 0.2755, 0.5301, 0.048], ["O", 0.015, 0.074, 0.2524], ["O", 0.5711, 0.2696, 0.417], ["O", 0.795, 0.748, 0.5327], ["Zr", 0.3779, 0.1547, 0.7599], ["Zr", 0.5225, 0.6001, 0.9188], ["Zr", 0.0779, 0.2161, 0.7631], ["Zr", 0.4943, 0.1049, 0.4536], ["O", 0.545, 0.4801, 0.059], ["O", 0.7985, 0.1328, 0.3188], ["Mg", 0.2728, 0.1689, 0.2861], ["Zr", 0.2898, 0.8525, 0.4204], ["O", 0.6424, 0.5603, 0.7804], ["Mg", 0.0539, 0.1826, 0.0784], ["O", 0.3325, 0.1772, 0.5034], ["Mg", 0.7442, 0.2142, 0.9924], ["O", 0.5093, 0.9895, 0.0422], ["O", 0.5481, 0.7767, 0.8229], ["O", 0.8288, 0.6697, 0.1665], ["Mg", 0.1909, 0.4176, 0.1848], ["Zr", 0.6956, 0.141, 0.6785], ["O", 0.2078, 0.02, 0.3746], ["Zr", 0.3926, 0.8228, 0.7211], ["O", 0.2143, 0.0958, 0.1178], ["O", 0.9881, 0.0675, 0.8233], ["O", 0.152, 0.4999, 0.5756], ["O", 0.3981, 0.4398, 0.5508], ["O", 0.7174, 0.3225, 0.6741], ["O", 0.6839, 0.6648, 0.9969], ["O", 0.7606, 0.9101, 0.0309], ["Zr", 0.6455, 0.6009, 0.1729], ["O", 0.0387, 0.9722, 0.5726], ["O", 0.8569, 0.147, 0.5946], ["O", 0.3998, 0.2145, 0.921], ["Zr", 0.9866, 0.4333, 0.9536], ["Zr", 0.0051, 0.5714, 0.6927], ["Mg", 0.3846, 0.3866, 0.9966], ["O", 0.5061, 0.4985, 0.3035], ["O", 0.9683, 0.3707, 0.7482], ["O", 0.7713, 0.8317, 0.8081], ["Zr", 0.7876, 0.5693, 0.4292], ["O", 0.5662, 0.7743, 0.5787], ["O", 0.1832, 0.7666, 0.1039], ["Zr", 0.0648, 0.914, 0.7615]]}, "run_times": ["r²SCAN and HSE06 on the channel's crystal in our DFT code (8 atoms): 279 s on 16 vCPUs (AMD EPYC).", "melt, quench and vibrations of the glass with PET-MAD, 6 runs (108 atoms): 1,157 to 1,258 s each on 4 vCPUs (Intel Xeon).", "r²SCAN relaxation of the glass in our DFT code, 6 runs (108 atoms): 94 to 515 s each on 16 vCPUs (AMD EPYC, Intel Xeon).", "levels of the glass in our DFT code, once with HSE06 and twice with dielectric-dependent PBE0, 6 runs (108 atoms): 250 to 481 s each on 16 vCPUs (AMD EPYC).", "melt and quench of the insulator on the channel with PET-MAD, 10 runs (243 atoms): 586 to 1,120 s each on 16 vCPUs (Intel Xeon).", "r²SCAN relaxation of the stack in our DFT code, 10 runs (243 atoms): 229 to 443 s each on 16 vCPUs (AMD EPYC, Intel Xeon)."]}